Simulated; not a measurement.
{"formula": "Ba3VBS7", "space_group": "Pnma", "property": "refractive index and optical absorption", "method": {"name": "r²SCAN+rVV10 by independent particles, moved to HSE06's gap, without excitons, local fields, phonons or spin–orbit coupling", "program": "dft", "known_error": "In our tests on 54 crystals with direct gaps over 1.2 eV, it missed the refractive index measured below the gap by 3% on average, while Abbe numbers were about a quarter too high, and absorption near the edge was often only half the measured."}, "notes": ["The onsets share the error of HSE06's gap. We have no test on such crystals, and in our tests on other compounds of early transition metals HSE06 was usually wider than the measured gap, mostly an edge of absorption, by 0.4 to 1.0 eV.", "Coordinates of k are in the reciprocal axes of the conventional cell.", "The remaining notes are on the crystal's structure and ground state.", "The gap in r²SCAN+rVV10 is typically 20 to 30% too narrow, by our tests."], "structure": {"cell": {"a": 8.863, "b": 6.599, "c": 21.167}, "sites": [["Ba", "4c", 0.0075, 0.25, 0.1037], ["Ba", "4c", 0.412, 0.25, 0.7751], ["Ba", "4c", 0.4911, 0.25, 0.0774], ["V", "4c", 0.2373, 0.25, 0.9424], ["B", "4c", 0.2621, 0.25, 0.2258], ["S", "4c", 0.0953, 0.25, 0.8604], ["S", "4c", 0.2076, 0.25, 0.3091], ["S", "4c", 0.4744, 0.25, 0.9197], ["S", "8d", 0.2038, 0.5084, 1.0005], ["S", "8d", 0.2189, 0.5159, 0.6815]], "relaxed_in": "r²SCAN+rVV10", "starting_structure": "a guess, made by putting other elements into another crystal's structure, and relaxing or resizing it with learned potentials"}, "values": {"refractive_index_at_long_wavelengths": 2.35, "electronic_permittivity": 5.5, "refractive_index_at_589_nm": 2.56, "refractive_index_at_589_nm_by_polarisation": {"along a": 2.46, "along b": 2.62, "along c": 2.61}, "birefringence_at_long_wavelengths": 0.117, "birefringence_at_589_nm": 0.161, "abbe_number": null, "onset_of_direct_absorption_at_1_per_μm_eV": 2.41, "onset_above_band_gap_eV": 0.17, "onset_of_direct_absorption_at_10_per_μm_eV": 2.88, "direct_absorption_at_589_nm_per_μm": 0, "efficiency_of_an_ideal_solar_cell_0.5_μm_thick_by_direct_absorption_percent": 13.9}, "ground_state": {"method": "r²SCAN+rVV10", "program": "dft", "energy_above_hull_meV_per_atom": 0, "magnetic_order": "none"}, "notes_on_the_results": {"notes": ["Every transition is moved up by 0.77 eV, which makes the least direct gap 2.26 eV, as in HSE06. That is also its band gap, to within 0.02 eV.", "The transition across r²SCAN+rVV10's least direct gap, at a point near k = (0.33, 0, 0), is forbidden or nearly so: its Kane energy 2|p|²/m is under 0.01 eV. The first transition at that point whose mean Kane energy is 1 eV or more lies 1.45 eV higher.", "Some polarisation reaches 1 per μm at 2.32 eV, and at 2.53 eV all of them do, a spread of 0.22 eV. By axis, it is first reached at 2.53 eV along a, 2.32 eV along b and 2.48 eV along c.", "Up to 9 eV, the mean ε₂, smoothed by 0.1 eV, has peaks of 5.7 at 5.3 eV and 5.3 at 6.2 eV.", "The mean index rises by 0.3364 from 656 to 486 nm, for an Abbe number of 4.7, which doesn't count, since the crystal absorbs at or near those wavelengths.", "Sunlight (AM1.5G) offers 9.9 mA/cm² above the band gap of 2.24 eV, of which a film 500 nm thick on a mirror, with no reflection at its front, absorbs 7.8. With only the radiative loss of a perfect absorber with that gap, a film's efficiency would be 13.9%."]}, "run_times": {"this_property": ["HSE06 single point with band energies (48 atoms, 6 k-points, bands at 8 k-points): 61 s on 32 vCPUs (AMD EPYC).", "r²SCAN+rVV10 single point with independent-particle optics (48 atoms, 16 k-points, 8-point k-mesh for the optics, 478 bands, k·p interpolation between the k-points): 96 s on 16 vCPUs (AMD EPYC).", "r²SCAN+rVV10 single point with independent-particle optics (48 atoms, 16 k-points, 1 k-point for the optics, 151 empty bands): 78 s on 16 vCPUs (AMD EPYC).", "Together these used 79 vCPU-minutes."]}}